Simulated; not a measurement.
{"material": "YNi on 6H-SiC(0001)", "family": "contacts to silicon carbide", "design": {"semiconductor": "6H-SiC", "face": "(0001)", "contact": "YNi"}, "name": "YNi on 6H-SiC(0001)", "semiconductor": "6H-SiC", "semiconductor_face": "(0001)", "contact": "YNi", "contact_structure": "relaxed from COD 2106095", "contact_space_group": "Pnma", "spin": "none, so any magnetic order is left out", "terminating_element": null, "segregated_element": null, "method": "Periodic cells of alternating semiconductor and contact, each with two interfaces and its own orientation of the contact, which takes the strain. The learned potential PET-MAD chose each cell's endings and arrangement. Our DFT code then relaxed all but the semiconductor's middle in r²SCAN (PAW, 480 eV). A barrier joins r²SCAN's Fermi level to the bulk's HSE06 band edges through the electrostatic potential in that middle, with spin–orbit coupling in the valence edge. It is the named face's, and the interface energy is the mean of that face's and the opposite one's. The interface energy is against the bulk semiconductor and the strained contact, whose strain energy is the learned potential's, at the chemical potentials given, which are in the middle of any range that is left free, and against the pure element for any added atoms. That with no reservoir has each cell at the potentials that favour it least, of those that the two crystals allow. A relaxation has settled once its forces are under 0.12 eV/Å and the next step promises under 0.03 eV, or once they are under 0.35 eV/Å and two steps have gained under 0.03 eV.", "check_against_measurements": {"summary": "This method failed its comparison with measurements on such contacts. Against 8 published barriers of cleanly laid or reacted contacts on bare 6H-SiC, it was 0.39 eV off (root mean square), and 0.18 eV too high on average. Seven more, on oxygen-covered 3C-SiC, were 0.71 eV too low. Over all 15, the difference between two contacts was 0.51 eV off, which is worse than the 0.41 eV of predicting none, and had the right sign in only 12 of 23 pairs that differ by 0.2 eV or more. Most compounds, and interface energies, are unchecked. The calculated gaps are 0.11 to 0.14 eV under the measured ones in Hara's thesis (Kyoto University). So these values are this method's, and aren't known to be a real contact's.", "properties": {}}, "notes": ["on this polar face the barrier is rough, as the potential's slope in the semiconductor's middle is followed in a straight line to the face", "every interface is clean and at 0 K; the search lets the outer 3 to 4 Å of each crystal mix, which for a reactive metal can take up most or all of the contact, as that may be only 11 Å thick", "the search is short and can miss the lowest arrangement, and the barriers have no image lowering or band bending", "the k-mesh is shifted to leave out the zone's centre, so states at a band's very edge aren't sampled; a negative barrier means that the Fermi level lies in the band, and its size is rough", "VASP supplied the band edges' small steps from the k-mesh to the true extrema, and the spin–orbit shift", "the search could add or remove outer atoms, so the element that meets the contact needn't be the one that usually ends this face"], "electron_barrier_eV": 0.92, "hole_barrier_eV": 1.99, "hse06_band_gap_eV": 2.91, "interface_energy_J_per_m2": 1.14, "interface_energy_with_no_reservoir_J_per_m2": 1.41, "values_are": "means over the cells", "cells_without_a_result": 0, "barrier_standard_error_eV": 0.19, "barrier_standard_error_is": "from the 0.27 eV by which such a contact's cells usually scatter", "chemical_potentials_against_the_elements_eV": {"Si": -0.36, "C": -0.36, "Y": -0.39, "Ni": -0.39}, "cells": [{"contact_face": "(100)", "contact_strains_percent": [0.8, -2.9], "area_angstrom2": 65.6, "formula": "C72Ni20Si73Y24", "electron_barrier_eV": 0.91, "hole_barrier_eV": 2.0, "interface_energy_J_per_m2": 0.97, "rough_electron_barrier_at_the_opposite_face_eV": 1.43, "k_mesh": [6, 2, 1], "largest_force_eV_per_angstrom": 0.045, "relaxation_settled": true, "thickest_mixed_layer_angstrom": 0.8, "contact_atoms": 44, "contact_atoms_over_3.6_angstrom_from_the_semiconductors": 27, "structure_from_the_learned_potential": {"lattice_angstrom": [[0.0, 5.329, 0.0], [-12.307, 0.0, 0.0], [-1.005, 0.978, 36.512]], "species": ["Ni", "Ni", "Ni", "Ni", "Ni", "Ni", "Y", "Y", "Y", "Y", "Y", "Y", "C", "C", "C", "C", "C", "C", "C", "C", "Si", "Si", "Si", "Si", "Si", "Si", "Si", "Si", "C", "C", "C", "C", "C", "C", "C", "C", "Si", "Si", "Si", "Si", "Si", "Si", "Si", "Si", "C", "C", "C", "C", "C", "C", "C", "C", "Si", "Si", "Si", "Si", "Si", "Si", "Si", "Si", "C", "C", "C", "C", "C", "C", "C", "C", "Si", "Si", "Si", "Si", "Si", "Si", "Si", "Si", "C", "C", "C", "C", "C", "C", "C", "C", "Si", "Si", "Si", "Si", "Si", "Si", "Si", "Si", "C", "C", "C", "C", "C", "C", "C", "C", "Si", "Si", "Si", "Si", "Si", "Si", "Si", "Si", "C", "C", "C", "C", "C", "C", "C", "C", "Si", "Si", "Si", "Si", "Si", "Si", "Si", "Si", "C", "C", "C", "C", "C", "C", "C", "C", "Si", "Si", "Si", "Si", "Si", "Si", "Si", "Si", "C", "C", "C", "C", "C", "C", "C", "C", "Si", "Si", "Si", "Si", "Si", "Si", "Si", "Si", "Ni", "Ni", "Si", "Y", "Y", "Y", "Y", "Y", "Y", "Ni", "Ni", "Ni", "Ni", "Ni", "Ni", "Y", "Y", "Y", "Y", "Y", "Y", "Ni", "Ni", "Ni", "Ni", "Ni", "Ni", "Y", "Y", "Y", "Y", "Y", "Y"], "cartesian_positions_angstrom": [[-5.099, 4.075, -14.446], [-1.071, 4.079, -14.45], [-9.246, 4.094, -14.336], [-3.084, 2.671, -14.132], [-7.143, 2.672, -14.03], [-11.337, 2.684, -14.036], [-3.082, 5.228, -12.666], [-7.043, 5.088, -12.596], [-11.436, 5.091, -12.594], [-9.241, 2.278, -12.278], [-4.95, 2.556, -12.17], [-1.215, 2.557, -12.17], [-3.078, 3.574, -10.522], [-1.515, 0.889, -10.46], [-4.642, 0.889, -10.459], [-7.738, 0.869, -10.399], [-10.724, 0.87, -10.398], [-12.267, 3.573, -10.41], [-6.194, 3.573, -10.408], [-9.231, 3.513, -10.301], [-3.079, 1.78, -9.83], [-4.638, 4.468, -9.811], [-1.519, 4.468, -9.812], [-12.235, 1.763, -9.765], [-6.228, 1.762, -9.763], [-7.724, 4.421, -9.736], [-10.738, 4.422, -9.737], [-9.23, 1.721, -9.639], [-3.078, 1.782, -7.925], [-1.544, 4.443, -7.906], [-4.612, 4.442, -7.905], [-12.309, 1.776, -7.878], [-6.154, 1.775, -7.877], [-7.691, 4.44, -7.839], [-10.771, 4.441, -7.84], [-9.231, 1.764, -7.786], [-3.078, 0.004, -7.271], [-1.544, 2.67, -7.267], [-4.611, 2.669, -7.267], [-0.008, 5.327, -7.242], [-6.148, 5.326, -7.24], [-10.779, 2.666, -7.212], [-7.684, 2.666, -7.21], [-9.231, 5.312, -7.194], [-9.232, -0.008, -5.317], [-10.775, 2.662, -5.329], [-6.148, 5.329, -5.346], [-7.687, 2.663, -5.328], [-3.078, 5.334, -5.367], [-4.613, 2.666, -5.364], [-0.007, 0.001, -5.347], [-1.543, 2.667, -5.364], [-10.776, 4.439, -4.713], [-0.009, 1.776, -4.721], [-7.686, 4.44, -4.713], [-9.231, 1.774, -4.713], [-4.61, 4.441, -4.728], [-6.146, 1.776, -4.721], [-1.544, 4.442, -4.728], [-3.077, 1.778, -4.73], [-10.768, 4.441, -2.831], [0.0, 1.776, -2.831], [-7.692, 4.441, -2.831], [-9.23, 1.776, -2.831], [-4.615, 4.441, -2.831], [-6.153, 1.776, -2.831], [-1.538, 4.441, -2.831], [-3.077, 1.776, -2.831], [0.0, 3.553, -2.204], [-1.538, 0.888, -2.204], [-9.23, 3.553, -2.204], [-10.768, 0.888, -2.204], [-6.153, 3.553, -2.204], [-7.692, 0.888, -2.204], [-3.077, 3.553, -2.204], [-4.615, 0.888, -2.204], [0.0, 3.553, -0.317], [-1.538, 0.888, -0.317], [-9.23, 3.553, -0.317], [-10.768, 0.888, -0.317], [-6.153, 3.553, -0.317], [-7.692, 0.888, -0.317], [-3.077, 3.553, -0.317], [-4.615, 0.888, -0.317], [-9.23, 0.0, 0.314], [-10.768, 2.664, 0.314], [-6.153, 5.329, 0.314], [-7.692, 2.664, 0.314], [-3.077, 5.329, 0.314], [-4.615, 2.664, 0.314], [0.0, 0.0, 0.314], [-1.538, 2.664, 0.314], [-9.23, 0.0, 2.206], [-10.768, 2.664, 2.206], [-6.153, 5.329, 2.206], [-7.692, 2.664, 2.206], [-3.077, 5.329, 2.206], [-4.615, 2.664, 2.206], [0.0, 0.0, 2.206], [-1.538, 2.664, 2.206], [0.0, 3.553, 2.831], [-1.538, 0.888, 2.831], [-9.23, 3.553, 2.831], [-10.768, 0.888, 2.831], [-6.153, 3.553, 2.831], [-7.692, 0.888, 2.831], [-3.077, 3.553, 2.831], [-4.615, 0.888, 2.831], [-0.0, 3.548, 4.744], [-1.532, 0.883, 4.733], [-9.241, 3.552, 4.727], [-10.775, 0.882, 4.733], [-6.153, 3.564, 4.71], [-7.699, 0.894, 4.712], [-3.065, 3.552, 4.727], [-4.607, 0.893, 4.712], [-10.775, 4.441, 5.374], [0.0, 1.769, 5.374], [-7.703, 4.446, 5.325], [-9.24, 1.773, 5.346], [-4.604, 4.445, 5.325], [-6.153, 1.784, 5.304], [-1.532, 4.441, 5.374], [-3.067, 1.773, 5.346], [-6.153, 1.785, 7.173], [-7.704, 4.444, 7.211], [-4.602, 4.444, 7.211], [-9.241, 1.772, 7.244], [-3.066, 1.773, 7.244], [-12.306, 1.769, 7.288], [-1.532, 4.444, 7.295], [-10.775, 4.446, 7.294], [-6.154, 0.013, 7.765], [-4.617, 2.658, 7.804], [-7.689, 2.658, 7.803], [-9.23, 5.333, 7.885], [-3.077, 5.333, 7.885], [-1.534, 2.663, 7.905], [-10.771, 2.664, 7.905], [-12.308, 5.333, 7.963], [-6.155, 0.015, 9.627], [-4.634, 2.646, 9.671], [-7.678, 2.646, 9.67], [-1.54, 2.667, 9.817], [-10.77, 2.667, 9.818], [-3.108, 0.006, 9.838], [-9.202, 0.006, 9.839], [-12.309, 0.01, 9.921], [-4.692, 4.414, 10.253], [-7.618, 4.412, 10.253], [-6.155, 1.732, 10.343], [-3.091, 1.812, 10.416], [-9.216, 1.813, 10.416], [-1.584, 4.418, 10.516], [-10.726, 4.417, 10.517], [-12.308, 1.833, 10.546], [-4.62, 2.691, 11.856], [-7.688, 2.687, 11.862], [-6.156, 4.324, 12.458], [-3.592, 5.319, 12.767], [-8.714, 5.324, 12.767], [-12.308, 5.268, 12.84], [-10.315, 2.619, 13.608], [-1.992, 2.618, 13.615], [-6.149, 1.998, 14.046], [-6.152, 4.776, 14.725], [-10.349, 5.091, 14.872], [-1.954, 5.092, 14.874], [-8.24, 3.646, 15.274], [-12.302, 3.701, 15.308], [-4.063, 3.654, 15.283], [-8.271, 0.912, 16.422], [-12.3, 1.024, 16.38], [-4.032, 0.917, 16.426], [-6.163, 3.612, 17.382], [-10.231, 3.605, 17.372], [-2.055, 3.605, 17.373], [-6.164, 0.999, 18.462], [-10.252, 0.98, 18.469], [-2.026, 0.981, 18.453], [-8.216, 2.308, 18.975], [-12.283, 2.309, 18.955], [-4.097, 2.331, 18.947], [-8.216, 5.012, 20.027], [-12.283, 5.007, 20.005], [-4.098, 5.039, 19.956], [-6.156, 2.309, 20.999], [-10.252, 2.304, 21.031], [-2.029, 2.314, 20.998]]}, "structure_relaxed_in_r2scan": {"lattice_angstrom": [[0.0, 5.329, 0.0], [-12.307, 0.0, 0.0], [-1.016, 1.038, 36.532]], "species": ["Ni", "Ni", "Ni", "Ni", "Ni", "Ni", "Y", "Y", "Y", "Y", "Y", "Y", "C", "C", "C", "C", "C", "C", "C", "C", "Si", "Si", "Si", "Si", "Si", "Si", "Si", "Si", "C", "C", "C", "C", "C", "C", "C", "C", "Si", "Si", "Si", "Si", "Si", "Si", "Si", "Si", "C", "C", "C", "C", "C", "C", "C", "C", "Si", "Si", "Si", "Si", "Si", "Si", "Si", "Si", "C", "C", "C", "C", "C", "C", "C", "C", "Si", "Si", "Si", "Si", "Si", "Si", "Si", "Si", "C", "C", "C", "C", "C", "C", "C", "C", "Si", "Si", "Si", "Si", "Si", "Si", "Si", "Si", "C", "C", "C", "C", "C", "C", "C", "C", "Si", "Si", "Si", "Si", "Si", "Si", "Si", "Si", "C", "C", "C", "C", "C", "C", "C", "C", "Si", "Si", "Si", "Si", "Si", "Si", "Si", "Si", "C", "C", "C", "C", "C", "C", "C", "C", "Si", "Si", "Si", "Si", "Si", "Si", "Si", "Si", "C", "C", "C", "C", "C", "C", "C", "C", "Si", "Si", "Si", "Si", "Si", "Si", "Si", "Si", "Ni", "Ni", "Si", "Y", "Y", "Y", "Y", "Y", "Y", "Ni", "Ni", "Ni", "Ni", "Ni", "Ni", "Y", "Y", "Y", "Y", "Y", "Y", "Ni", "Ni", "Ni", "Ni", "Ni", "Ni", "Y", "Y", "Y", "Y", "Y", "Y"], "cartesian_positions_angstrom": [[-5.1, 4.016, -14.485], [-1.066, 4.026, -14.488], [-9.236, 3.985, -14.401], [-3.085, 2.68, -14.14], [-7.137, 2.641, -14.064], [-11.329, 2.671, -14.068], [-3.079, 5.194, -12.677], [-7.08, 5.032, -12.618], [-11.395, 5.036, -12.61], [-9.234, 2.227, -12.257], [-4.95, 2.534, -12.141], [-1.212, 2.536, -12.141], [-3.078, 3.565, -10.522], [-1.525, 0.886, -10.456], [-4.63, 0.886, -10.456], [-7.739, 0.883, -10.411], [-10.723, 0.884, -10.412], [-12.273, 3.582, -10.412], [-6.189, 3.582, -10.41], [-9.23, 3.532, -10.314], [-3.078, 1.776, -9.813], [-4.634, 4.467, -9.807], [-1.521, 4.467, -9.807], [-12.232, 1.765, -9.767], [-6.231, 1.765, -9.767], [-7.724, 4.438, -9.744], [-10.736, 4.438, -9.744], [-9.23, 1.734, -9.643], [-3.078, 1.787, -7.907], [-1.544, 4.445, -7.899], [-4.61, 4.446, -7.899], [-12.306, 1.78, -7.876], [-6.155, 1.78, -7.875], [-7.691, 4.446, -7.844], [-10.771, 4.447, -7.845], [-9.231, 1.771, -7.794], [-3.077, 0.006, -7.266], [-1.541, 2.673, -7.264], [-4.614, 2.673, -7.264], [-0.006, 5.33, -7.244], [-6.149, 5.33, -7.244], [-10.777, 2.674, -7.217], [-7.685, 2.673, -7.218], [-9.23, 5.317, -7.203], [-9.23, -0.004, -5.32], [-10.774, 2.665, -5.33], [-6.149, 5.332, -5.346], [-7.687, 2.664, -5.33], [-3.077, 5.335, -5.36], [-4.613, 2.669, -5.359], [-0.006, 0.003, -5.346], [-1.541, 2.669, -5.359], [-10.774, 4.442, -4.714], [-0.007, 1.778, -4.721], [-7.687, 4.441, -4.714], [-9.23, 1.776, -4.714], [-4.612, 4.444, -4.727], [-6.147, 1.778, -4.721], [-1.542, 4.444, -4.727], [-3.077, 1.78, -4.729], [-10.768, 4.441, -2.831], [0.0, 1.776, -2.831], [-7.692, 4.441, -2.831], [-9.23, 1.776, -2.831], [-4.615, 4.441, -2.831], [-6.153, 1.776, -2.831], [-1.538, 4.441, -2.831], [-3.077, 1.776, -2.831], [0.0, 3.553, -2.204], [-1.538, 0.888, -2.204], [-9.23, 3.553, -2.204], [-10.768, 0.888, -2.204], [-6.153, 3.553, -2.204], [-7.692, 0.888, -2.204], [-3.077, 3.553, -2.204], [-4.615, 0.888, -2.204], [0.0, 3.553, -0.317], [-1.538, 0.888, -0.317], [-9.23, 3.553, -0.317], [-10.768, 0.888, -0.317], [-6.153, 3.553, -0.317], [-7.692, 0.888, -0.317], [-3.077, 3.553, -0.317], [-4.615, 0.888, -0.317], [-9.23, 0.0, 0.314], [-10.768, 2.664, 0.314], [-6.153, 5.329, 0.314], [-7.692, 2.664, 0.314], [-3.077, 5.329, 0.314], [-4.615, 2.664, 0.314], [0.0, 0.0, 0.314], [-1.538, 2.664, 0.314], [-9.23, 0.0, 2.206], [-10.768, 2.664, 2.206], [-6.153, 5.329, 2.206], [-7.692, 2.664, 2.206], [-3.077, 5.329, 2.206], [-4.615, 2.664, 2.206], [0.0, 0.0, 2.206], [-1.538, 2.664, 2.206], [0.0, 3.553, 2.831], [-1.538, 0.888, 2.831], [-9.23, 3.553, 2.831], [-10.768, 0.888, 2.831], [-6.153, 3.553, 2.831], [-7.692, 0.888, 2.831], [-3.077, 3.553, 2.831], [-4.615, 0.888, 2.831], [-0.0, 3.549, 4.741], [-1.533, 0.885, 4.727], [-9.24, 3.552, 4.725], [-10.774, 0.884, 4.727], [-6.154, 3.559, 4.711], [-7.697, 0.891, 4.712], [-3.066, 3.552, 4.725], [-4.609, 0.89, 4.712], [-10.775, 4.444, 5.372], [0.0, 1.77, 5.371], [-7.702, 4.443, 5.327], [-9.24, 1.772, 5.344], [-4.605, 4.442, 5.327], [-6.153, 1.78, 5.312], [-1.531, 4.445, 5.372], [-3.067, 1.773, 5.344], [-6.153, 1.778, 7.182], [-7.704, 4.439, 7.212], [-4.604, 4.439, 7.212], [-9.24, 1.772, 7.236], [-3.066, 1.772, 7.236], [-12.307, 1.769, 7.276], [-1.532, 4.451, 7.285], [-10.775, 4.45, 7.285], [-6.154, 0.002, 7.779], [-4.614, 2.651, 7.814], [-7.692, 2.651, 7.813], [-9.228, 5.335, 7.887], [-3.078, 5.334, 7.888], [-1.534, 2.668, 7.897], [-10.773, 2.668, 7.897], [-12.306, 5.336, 7.968], [-6.153, -0.007, 9.648], [-4.618, 2.631, 9.68], [-7.689, 2.631, 9.68], [-1.531, 2.672, 9.779], [-10.776, 2.672, 9.779], [-3.104, 0.006, 9.827], [-9.203, 0.007, 9.827], [-12.306, 0.006, 9.927], [-4.673, 4.405, 10.247], [-7.634, 4.405, 10.246], [-6.154, 1.717, 10.363], [-3.047, 1.812, 10.442], [-9.259, 1.813, 10.441], [-1.591, 4.405, 10.514], [-10.715, 4.405, 10.514], [-12.307, 1.847, 10.544], [-4.671, 2.739, 11.827], [-7.635, 2.74, 11.828], [-6.152, 4.347, 12.586], [-3.564, 5.344, 12.717], [-8.74, 5.347, 12.716], [-12.306, 5.286, 12.78], [-10.314, 2.627, 13.555], [-1.991, 2.627, 13.558], [-6.15, 1.928, 14.027], [-6.151, 4.72, 14.817], [-10.325, 5.038, 14.861], [-1.974, 5.042, 14.862], [-8.271, 3.64, 15.304], [-12.302, 3.715, 15.285], [-4.03, 3.649, 15.309], [-8.3, 0.927, 16.418], [-12.3, 1.043, 16.317], [-4.002, 0.938, 16.42], [-6.159, 3.605, 17.391], [-10.248, 3.616, 17.389], [-2.041, 3.621, 17.384], [-6.16, 1.009, 18.428], [-10.272, 0.996, 18.452], [-2.015, 1.009, 18.438], [-8.226, 2.29, 18.984], [-12.29, 2.286, 18.972], [-4.084, 2.318, 18.962], [-8.214, 5.002, 20.007], [-12.293, 4.996, 19.978], [-4.095, 5.039, 19.946], [-6.158, 2.31, 21.022], [-10.255, 2.282, 21.056], [-2.034, 2.318, 21.038]]}}, {"contact_face": "(001)", "contact_strains_percent": [-0.0, -2.0], "area_angstrom2": 57.4, "formula": "C63Ni23Si68Y24", "electron_barrier_eV": 0.92, "hole_barrier_eV": 1.98, "interface_energy_J_per_m2": 1.31, "rough_electron_barrier_at_the_opposite_face_eV": 1.92, "k_mesh": [4, 4, 1], "largest_force_eV_per_angstrom": 0.071, "relaxation_settled": true, "thickest_mixed_layer_angstrom": 0.6, "contact_atoms": 47, "contact_atoms_over_3.6_angstrom_from_the_semiconductors": 31, "structure_from_the_learned_potential": {"lattice_angstrom": [[-1.538, 7.993, 0.0], [-6.153, -5.329, 0.0], [-2.048, -1.827, 40.931]], "species": ["Y", "Ni", "Ni", "Y", "Y", "Y", "Ni", "Ni", "Y", "Y", "Ni", "Si", "Si", "Si", "Si", "C", "C", "C", "C", "C", "C", "C", "Si", "Si", "Si", "Si", "Si", "Si", "Si", "C", "C", "C", "C", "C", "C", "C", "Si", "Si", "Si", "Si", "Si", "Si", "Si", "C", "C", "C", "C", "C", "C", "C", "Si", "Si", "Si", "Si", "Si", "Si", "Si", "C", "C", "C", "C", "C", "C", "C", "Si", "Si", "Si", "Si", "Si", "Si", "Si", "C", "C", "C", "C", "C", "C", "C", "Si", "Si", "Si", "Si", "Si", "Si", "Si", "C", "C", "C", "C", "C", "C", "C", "Si", "Si", "Si", "Si", "Si", "Si", "Si", "C", "C", "C", "C", "C", "C", "C", "Si", "Si", "Si", "Si", "Si", "Si", "Si", "C", "C", "C", "C", "C", "C", "C", "Si", "Si", "Si", "Si", "Si", "Si", "Si", "C", "C", "C", "C", "C", "C", "C", "Si", "Si", "Si", "Si", "Si", "Si", "Si", "Ni", "Ni", "Si", "Y", "Ni", "Y", "Y", "Y", "Ni", "Y", "Y", "Ni", "Ni", "Y", "Y", "Ni", "Ni", "Ni", "Ni", "Y", "Y", "Y", "Y", "Ni", "Ni", "Ni", "Ni", "Y", "Y", "Y", "Y", "Ni", "Ni", "Ni", "Ni", "Y", "Y"], "cartesian_positions_angstrom": [[-2.358, -0.209, -15.691], [-4.563, 1.415, -15.687], [-3.832, -2.552, -15.667], [-3.073, 3.8, -15.65], [-6.924, 0.908, -14.503], [-6.346, -3.098, -14.386], [-5.496, 3.37, -14.299], [-4.831, -0.776, -14.188], [-3.049, -2.325, -12.685], [-4.012, 1.613, -12.589], [-2.31, 4.009, -12.532], [-6.586, 3.213, -12.331], [-6.156, -1.135, -12.3], [-1.282, 0.426, -12.302], [-1.666, 6.192, -11.976], [-3.07, 3.544, -10.528], [-6.173, 3.525, -10.458], [-6.136, -1.713, -10.437], [-1.553, 0.851, -10.422], [-4.608, 0.908, -10.356], [-3.081, -1.787, -10.351], [-1.551, 6.225, -10.168], [-6.162, -3.533, -9.848], [-4.597, 4.432, -9.825], [-4.576, -0.853, -9.789], [-3.082, 1.787, -9.778], [-1.565, 4.406, -9.757], [-6.117, 1.763, -9.722], [-1.596, -0.906, -9.698], [-6.153, -3.546, -7.926], [-4.615, 4.42, -7.903], [-3.064, 1.783, -7.873], [-4.622, -0.884, -7.871], [-1.547, 4.42, -7.862], [-6.146, 1.787, -7.838], [-1.553, -0.879, -7.824], [-4.612, -2.664, -7.272], [-6.154, -5.319, -7.243], [-6.159, -0.006, -7.24], [-3.086, 5.319, -7.242], [-1.53, 2.658, -7.242], [-4.606, 2.665, -7.235], [-3.091, 0.004, -7.228], [-4.616, -2.669, -5.36], [-6.158, -0.001, -5.341], [-3.084, 0.004, -5.334], [-4.611, 2.665, -5.339], [-0.0, 0.008, -5.343], [-1.534, 2.659, -5.344], [-3.081, 5.326, -5.344], [-6.15, -3.551, -4.721], [-1.54, 4.439, -4.722], [-4.619, -0.892, -4.725], [-6.153, 1.777, -4.724], [-1.541, -0.886, -4.725], [-3.075, 1.778, -4.718], [-4.617, 4.441, -4.723], [-6.153, -3.553, -2.831], [-1.538, 4.441, -2.831], [-4.615, -0.888, -2.831], [-6.153, 1.776, -2.831], [-1.538, -0.888, -2.831], [-3.077, 1.776, -2.831], [-4.615, 4.441, -2.831], [-1.538, 0.888, -2.204], [-3.077, 3.553, -2.204], [-6.153, -1.776, -2.204], [-1.538, 6.217, -2.204], [-3.077, -1.776, -2.204], [-4.615, 0.888, -2.204], [-6.153, 3.553, -2.204], [-1.538, 0.888, -0.317], [-3.077, 3.553, -0.317], [-6.153, -1.776, -0.317], [-1.538, 6.217, -0.317], [-3.077, -1.776, -0.317], [-4.615, 0.888, -0.317], [-6.153, 3.553, -0.317], [-4.615, -2.664, 0.314], [-6.153, 0.0, 0.314], [-3.077, 0.0, 0.314], [-4.615, 2.664, 0.314], [0.0, 0.0, 0.314], [-1.538, 2.664, 0.314], [-3.077, 5.329, 0.314], [-4.615, -2.664, 2.206], [-6.153, 0.0, 2.206], [-3.077, 0.0, 2.206], [-4.615, 2.664, 2.206], [0.0, 0.0, 2.206], [-1.538, 2.664, 2.206], [-3.077, 5.329, 2.206], [-1.538, 0.888, 2.831], [-3.077, 3.553, 2.831], [-6.153, -1.776, 2.831], [-1.538, 6.217, 2.831], [-3.077, -1.776, 2.831], [-4.615, 0.888, 2.831], [-6.153, 3.553, 2.831], [-1.539, 0.888, 4.726], [-3.074, 3.554, 4.724], [-6.156, -1.774, 4.724], [-1.536, 6.215, 4.725], [-3.079, -1.779, 4.717], [-4.61, 0.892, 4.72], [-6.155, 3.555, 4.725], [-6.158, -3.548, 5.352], [-1.539, 4.439, 5.358], [-4.615, -0.886, 5.337], [-6.149, 1.777, 5.343], [-1.542, -0.894, 5.341], [-3.074, 1.782, 5.353], [-4.612, 4.439, 5.347], [-4.615, -0.883, 7.22], [-6.147, 1.776, 7.229], [-1.55, -0.894, 7.228], [-4.607, 4.439, 7.239], [-6.158, -3.547, 7.254], [-3.076, 1.79, 7.254], [-1.538, 4.438, 7.268], [-3.086, 0.009, 7.842], [-7.694, 2.649, 7.832], [-4.598, -2.658, 7.847], [-6.142, 0.005, 7.864], [-3.081, 5.331, 7.885], [-4.623, 2.672, 7.888], [-1.543, 2.664, 7.909], [-1.55, 7.964, 9.707], [-4.574, -2.672, 9.726], [-3.11, 0.022, 9.725], [-6.129, 0.003, 9.741], [-4.638, 2.68, 9.793], [-3.078, 5.347, 9.81], [-1.542, 2.658, 9.883], [-6.078, -3.598, 10.314], [-1.583, -0.83, 10.341], [-4.593, -0.933, 10.389], [-1.516, 4.489, 10.405], [-3.148, 1.766, 10.453], [-6.177, 1.797, 10.461], [-4.611, 4.438, 10.516], [-6.07, -0.12, 11.882], [-3.133, 0.012, 11.97], [-5.112, -4.184, 12.42], [-1.497, 2.641, 12.773], [-4.42, 4.32, 12.834], [-2.264, 6.35, 12.982], [-5.013, 1.803, 13.65], [-4.454, -1.749, 13.859], [-5.958, -4.465, 14.403], [-2.229, 0.42, 15.558], [-3.047, 4.363, 15.644], [-0.678, 2.764, 15.615], [-1.455, 6.806, 15.645], [-5.718, -0.22, 16.815], [-4.806, -4.213, 16.827], [-4.09, 2.073, 16.865], [-3.353, -1.791, 16.861], [-3.239, 0.24, 18.299], [-3.989, 4.233, 18.33], [-1.643, 2.598, 18.355], [-2.429, 6.62, 18.35], [-5.091, 1.947, 19.606], [-4.327, -2.036, 19.599], [-6.685, -0.421, 19.689], [-5.893, -4.419, 19.7], [-0.602, 2.814, 21.046], [-1.38, 6.821, 21.05], [-2.201, 0.435, 21.118], [-2.963, 4.435, 21.125], [-5.644, -0.213, 22.392], [-4.854, -4.22, 22.387], [-4.065, 2.15, 22.51], [-3.314, -1.84, 22.508], [-3.254, 0.238, 23.849], [-3.993, 4.249, 23.825], [-1.564, 2.602, 23.832], [-2.358, 6.648, 23.852]]}, "structure_relaxed_in_r2scan": {"lattice_angstrom": [[-1.538, 7.993, 0.0], [-6.153, -5.329, 0.0], [-2.098, -1.807, 40.912]], "species": ["Y", "Ni", "Ni", "Y", "Y", "Y", "Ni", "Ni", "Y", "Y", "Ni", "Si", "Si", "Si", "Si", "C", "C", "C", "C", "C", "C", "C", "Si", "Si", "Si", "Si", "Si", "Si", "Si", "C", "C", "C", "C", "C", "C", "C", "Si", "Si", "Si", "Si", "Si", "Si", "Si", "C", "C", "C", "C", "C", "C", "C", "Si", "Si", "Si", "Si", "Si", "Si", "Si", "C", "C", "C", "C", "C", "C", "C", "Si", "Si", "Si", "Si", "Si", "Si", "Si", "C", "C", "C", "C", "C", "C", "C", "Si", "Si", "Si", "Si", "Si", "Si", "Si", "C", "C", "C", "C", "C", "C", "C", "Si", "Si", "Si", "Si", "Si", "Si", "Si", "C", "C", "C", "C", "C", "C", "C", "Si", "Si", "Si", "Si", "Si", "Si", "Si", "C", "C", "C", "C", "C", "C", "C", "Si", "Si", "Si", "Si", "Si", "Si", "Si", "C", "C", "C", "C", "C", "C", "C", "Si", "Si", "Si", "Si", "Si", "Si", "Si", "Ni", "Ni", "Si", "Y", "Ni", "Y", "Y", "Y", "Ni", "Y", "Y", "Ni", "Ni", "Y", "Y", "Ni", "Ni", "Ni", "Ni", "Y", "Y", "Y", "Y", "Ni", "Ni", "Ni", "Ni", "Y", "Y", "Y", "Y", "Ni", "Ni", "Ni", "Ni", "Y", "Y"], "cartesian_positions_angstrom": [[-2.327, -0.217, -15.599], [-4.541, 1.394, -15.695], [-3.805, -2.574, -15.655], [-3.033, 3.79, -15.584], [-6.86, 0.91, -14.455], [-6.291, -3.11, -14.408], [-5.458, 3.358, -14.262], [-4.817, -0.794, -14.143], [-3.075, -2.355, -12.664], [-3.987, 1.56, -12.573], [-2.347, 3.985, -12.537], [-6.572, 3.18, -12.324], [-6.22, -1.156, -12.292], [-1.275, 0.464, -12.32], [-1.682, 6.168, -11.973], [-3.066, 3.558, -10.5], [-6.179, 3.529, -10.464], [-6.143, -1.704, -10.438], [-1.549, 0.853, -10.434], [-4.611, 0.912, -10.351], [-3.081, -1.778, -10.352], [-1.552, 6.232, -10.175], [-6.163, -3.522, -9.848], [-4.595, 4.437, -9.815], [-4.579, -0.849, -9.786], [-3.085, 1.796, -9.78], [-1.569, 4.416, -9.746], [-6.116, 1.767, -9.719], [-1.595, -0.903, -9.699], [-6.158, -3.541, -7.926], [-4.621, 4.424, -7.898], [-3.063, 1.785, -7.877], [-4.624, -0.883, -7.872], [-1.547, 4.428, -7.856], [-6.15, 1.791, -7.84], [-1.555, -0.875, -7.828], [-4.616, -2.661, -7.27], [-6.157, -5.316, -7.247], [-6.157, -0.0, -7.241], [-3.088, 5.325, -7.243], [-1.534, 2.663, -7.241], [-4.608, 2.667, -7.237], [-3.093, 0.006, -7.232], [-4.617, -2.666, -5.359], [-6.159, 0.002, -5.342], [-3.085, 0.006, -5.338], [-4.609, 2.666, -5.341], [-0.001, 0.009, -5.346], [-1.534, 2.66, -5.344], [-3.082, 5.328, -5.345], [-6.151, -3.551, -4.722], [-1.541, 4.44, -4.725], [-4.62, -0.888, -4.726], [-6.154, 1.78, -4.726], [-1.542, -0.884, -4.727], [-3.076, 1.778, -4.719], [-4.618, 4.441, -4.724], [-6.153, -3.553, -2.831], [-1.538, 4.441, -2.831], [-4.615, -0.888, -2.831], [-6.153, 1.776, -2.831], [-1.538, -0.888, -2.831], [-3.077, 1.776, -2.831], [-4.615, 4.441, -2.831], [-1.538, 0.888, -2.204], [-3.077, 3.553, -2.204], [-6.153, -1.776, -2.204], [-1.538, 6.217, -2.204], [-3.077, -1.776, -2.204], [-4.615, 0.888, -2.204], [-6.153, 3.553, -2.204], [-1.538, 0.888, -0.317], [-3.077, 3.553, -0.317], [-6.153, -1.776, -0.317], [-1.538, 6.217, -0.317], [-3.077, -1.776, -0.317], [-4.615, 0.888, -0.317], [-6.153, 3.553, -0.317], [-4.615, -2.664, 0.314], [-6.153, 0.0, 0.314], [-3.077, 0.0, 0.314], [-4.615, 2.664, 0.314], [0.0, 0.0, 0.314], [-1.538, 2.664, 0.314], [-3.077, 5.329, 0.314], [-4.615, -2.664, 2.206], [-6.153, 0.0, 2.206], [-3.077, 0.0, 2.206], [-4.615, 2.664, 2.206], [0.0, 0.0, 2.206], [-1.538, 2.664, 2.206], [-3.077, 5.329, 2.206], [-1.538, 0.888, 2.831], [-3.077, 3.553, 2.831], [-6.153, -1.776, 2.831], [-1.538, 6.217, 2.831], [-3.077, -1.776, 2.831], [-4.615, 0.888, 2.831], [-6.153, 3.553, 2.831], [-1.538, 0.886, 4.727], [-3.074, 3.55, 4.723], [-6.154, -1.779, 4.724], [-1.536, 6.212, 4.727], [-3.075, -1.781, 4.718], [-4.61, 0.889, 4.722], [-6.154, 3.553, 4.729], [-6.157, -3.552, 5.355], [-1.538, 4.434, 5.354], [-4.612, -0.891, 5.333], [-6.15, 1.774, 5.343], [-1.539, -0.894, 5.341], [-3.073, 1.779, 5.351], [-4.609, 4.437, 5.347], [-4.61, -0.897, 7.214], [-6.148, 1.769, 7.23], [-1.542, -0.894, 7.233], [-4.602, 4.433, 7.239], [-6.156, -3.555, 7.261], [-3.073, 1.782, 7.256], [-1.534, 4.429, 7.26], [-3.087, -0.001, 7.838], [-7.687, 2.644, 7.85], [-4.595, -2.67, 7.857], [-6.137, -0.007, 7.853], [-3.071, 5.327, 7.878], [-4.622, 2.663, 7.887], [-1.541, 2.659, 7.912], [-1.542, 7.961, 9.74], [-4.575, -2.692, 9.733], [-3.113, 0.002, 9.72], [-6.122, -0.018, 9.718], [-4.635, 2.666, 9.785], [-3.068, 5.34, 9.798], [-1.546, 2.654, 9.902], [-6.083, -3.596, 10.35], [-1.591, -0.842, 10.331], [-4.602, -0.957, 10.39], [-1.504, 4.492, 10.41], [-3.152, 1.751, 10.446], [-6.158, 1.759, 10.463], [-4.591, 4.427, 10.506], [-6.046, -0.073, 11.876], [-3.148, 0.01, 11.952], [-5.104, -4.106, 12.472], [-1.544, 2.658, 12.78], [-4.395, 4.342, 12.798], [-2.213, 6.376, 12.949], [-5.03, 1.864, 13.652], [-4.499, -1.708, 13.864], [-6.017, -4.445, 14.391], [-2.224, 0.385, 15.572], [-3.05, 4.39, 15.633], [-0.7, 2.775, 15.62], [-1.426, 6.808, 15.632], [-5.72, -0.214, 16.834], [-4.83, -4.211, 16.788], [-4.085, 2.096, 16.849], [-3.361, -1.796, 16.899], [-3.239, 0.23, 18.287], [-4.016, 4.236, 18.282], [-1.651, 2.607, 18.34], [-2.417, 6.615, 18.331], [-5.067, 1.964, 19.596], [-4.325, -2.025, 19.607], [-6.684, -0.414, 19.716], [-5.894, -4.42, 19.71], [-0.601, 2.818, 21.006], [-1.37, 6.825, 21.004], [-2.194, 0.438, 21.117], [-2.968, 4.444, 21.127], [-5.646, -0.208, 22.406], [-4.858, -4.219, 22.404], [-4.053, 2.173, 22.538], [-3.318, -1.829, 22.549], [-3.283, 0.248, 23.832], [-4.025, 4.246, 23.826], [-1.558, 2.622, 23.841], [-2.375, 6.639, 23.86]]}}], "notes_on_the_results": {"notes": ["the search could add or remove atoms at the chemical potentials given, as if from a reservoir, and the interface energy includes what that gained; had the two crystals been their only source, with pure elements left over, the same cells would give 1.41 J/m², or less if those elements reacted in turn"]}, "run_times": ["structure search with the learned potential PET-MAD, 2 runs (178 to 189 atoms): 794 to 1,303 s each on 16 vCPUs (AMD EPYC, Intel Xeon).", "r²SCAN relaxation in our DFT code, 2 runs (178 to 189 atoms): 134 to 260 s each on 16 vCPUs (AMD EPYC).", "r²SCAN single point in our DFT code (189 atoms): 603 s on 16 vCPUs (AMD EPYC).", "r²SCAN single point in our DFT code (178 atoms): 153 s on 16 vCPUs (AMD EPYC)."]}